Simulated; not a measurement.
{"formula": "Mg2CrTiN4", "space_group": "P2/m", "property": "relaxed structure and formation energy", "method": {"name": "r²SCAN", "program": "dft", "known_error": "On magnetic metals in our tests, it missed measured formation enthalpies by 0.08 eV per atom and volumes by 2% on average. Its competing phases and elements may have used any of our builds. Put on one zero, their energies agreed within 0.13 meV per atom in nine of ten, but about one magnetic run in fifty ended in another state."}, "notes": ["A learned potential took the relaxation's first steps, and DFT finished it. No distortion of lower symmetry was looked for, except any that an order of spins or orbitals brings, so the crystal may be unstable against one.", "The hull is built from a list of measured and predicted phases of these elements, in the same method. Most of those were relaxed by a learned potential and then loosely by DFT, which in a few left the potential's cell as it was.", "In our tests the cohesive energies of 22 transition metals missed by 0.4 eV per atom on average, and a compound carries its elements' errors in proportion.", "The states at the Fermi level are averaged over about 0.1 eV.", "A label such as Mg1 counts that element's sites, in the structure's order.", "Our list of phases has no other structure of this formula, so none was compared.", "r²SCAN can give a metal moments that are too large, or that the real one lacks, and can choose the wrong order."], "caution": "Some of these results are doubtful; see the notes after them.", "structure": {"cell": {"a": 5.102, "b": 2.987, "c": 5.253, "beta": 108.97}, "sites": [["Mg", "1a", 0, 0, 0], ["Mg", "1e", 0.5, 0.5, 0], ["Cr", "1f", 0, 0.5, 0.5], ["Ti", "1g", 0.5, 0, 0.5], ["N", "2m", 0.2395, 0, 0.7267], ["N", "2n", 0.2547, 0.5, 0.2696]], "relaxed_in": "r²SCAN", "before_relaxation": {"source": "a calculated one from the Alexandria database", "space_group": "P2/m", "cell": {"a": 5.135, "b": 3, "c": 5.289, "beta": 109.05}, "sites": [["Mg", "1a", 0, 0, 0], ["Mg", "1e", 0.5, 0.5, 0], ["Cr", "1f", 0, 0.5, 0.5], ["Ti", "1g", 0.5, 0, 0.5], ["N", "2m", 0.238, 0, 0.7262], ["N", "2n", 0.2543, 0.5, 0.2693]]}}, "values": {"formation_energy_eV_per_atom": -1.194, "energy_above_hull_meV_per_atom": 24, "cohesive_energy_eV_per_atom": 5.04, "band_gap_eV": 0.0, "states_at_fermi_level_per_eV_per_atom": 0.16, "unenhanced_sommerfeld_coefficient_mJ_per_K2_per_mol_of_atoms": 0.37, "density_g_per_cm3": 4.48, "volume_Å3_per_atom": 9.47, "magnetic_order": "ferromagnetic", "kind_of_order_is_decided_in_this_method": false, "net_moment_μB_per_formula_unit": 2.0, "dimensions_of_bonding": 3, "is_polar": false, "nearest_neighbours_Å": {"Cr–N": 2.04, "Ti–N": 2.05, "Mg–N": 2.17}, "neighbours": {"Mg1": "6 N at 2.17 Å [MgN₆ octahedron, angles 85 to 95°]", "Mg2": "6 N (2 at 2.17 and 4 at 2.20 Å) [MgN₆ octahedron, angles 86 to 94°]", "Cr": "6 N (2 at 2.04 and 4 at 2.05 Å), 4 Ti at 2.96 Å and 2 Cr at 2.99 Å [CrN₆ octahedron, angles 86 to 94°]", "Ti": "6 N (2 at 2.05 and 4 at 2.07 Å), 4 Cr at 2.96 Å and 2 Ti at 2.99 Å [TiN₆ octahedron]", "N1": "2 Cr at 2.05 Å, 1 Ti at 2.05 Å and 3 Mg (1 at 2.17 and 2 at 2.20 Å)", "N2": "1 Cr at 2.04 Å, 2 Ti at 2.07 Å and 3 Mg at 2.17 Å"}, "shortest_distances_of_other_pairs_Å": {"Mg–Mg": 2.96, "Mg–Cr": 3.01, "Mg–Ti": 3.01}, "lowest_mixture_of_other_formulas": [{"formula": "MgTiN2", "space_group": "R-3m", "share_of_atoms": 0.5, "formation_energy_eV_per_atom": -1.564, "structure_is_from": "the Materials Project"}, {"formula": "Mg3CrN4", "space_group": "Pmn2_1", "share_of_atoms": 0.333, "formation_energy_eV_per_atom": -0.878, "structure_is_from": "Alexandria"}, {"formula": "CrN", "space_group": "Fm-3m", "share_of_atoms": 0.167, "formation_energy_eV_per_atom": -0.862, "structure_is_from": "the Materials Project"}], "energy_above_that_mixture_meV_per_atom": 24}, "notes_on_the_results": {"notes": ["Through its 6 N, Mg1 shares edges with 6 Mg, 4 Cr and 2 Ti, and corners with 6 Ti. Through its 6 N, Mg2 shares edges with 6 Mg, 2 Cr and 4 Ti, and corners with 6 Cr. Through its 6 N, Cr shares edges with 6 Mg, 2 Cr and 4 Ti, and corners with 6 Mg. Through its 6 N, Ti shares edges with 6 Mg, 4 Cr and 2 Ti, and corners with 6 Mg.", "The formation energy is relative to hcp Mg, antiferromagnetic bcc Cr, ω-Ti (lower in r²SCAN than its usual form) and N₂ molecules.", "The magnetic order is undecided, since the lowest states are too close to rank with confidence.", "Its electrons could fill whole bands, but these overlap the next by at least 0.95 eV.", "Without a U, r²SCAN may turn an insulating nitride with moments into a metal: in our tests HSE06 opened a gap of over 0.3 eV in 12 of 40 such metals."]}, "run_times": {"relaxation_and_ground_state": ["The learned potential PET-OMat, first guess at the structure, which DFT may not use (8 atoms): 11 s on 4 vCPUs (AMD EPYC).", "r²SCAN single point, 2 runs (8 atoms): 10 s (616 k-points, light settings) and 11 s (120 k-points, spin-polarised) on 4 vCPUs (AMD EPYC).", "r²SCAN single point, 25 runs (spin-polarised): from 6 s (8 atoms, 640 k-points, light settings) to 28 s (32 atoms, 160 k-points, light settings) on 16 vCPUs (AMD EPYC), summing to 5.2 min.", "r²SCAN relaxation, 3 runs (spin-polarised): from 14 s (8 atoms, 490 k-points, 6 steps) to 28 s (16 atoms, 576 k-points, 4 steps) on 16 vCPUs (AMD EPYC), summing to 62 s.", "r²SCAN single point with band energies, 2 runs (8 atoms, 1,152 k-points, spin-polarised): 13 s (bands at 10 k-points) and 24 s (bands at 768 k-points) on 16 vCPUs (AMD EPYC).", "Together these used 1.9 vCPU-hours."]}}